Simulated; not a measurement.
{"material": "amorphous SiO₂/largely crystalline HfO₂ with an oxide layer of 75% Y and 25% La", "family": "dipole layers between amorphous silica and largely crystalline hafnia", "design": {"dopant": "Y", "codopant": "La", "share": 25}, "added_cations_1e14_per_cm2": {"La": 1.81, "Y": 5.44}, "method": "Learned potentials made this structure. NEP89 quenched the two films, and PET-MAD relaxed them, and then, with every mass set to 25 u, melted the middle of the stack at 5000 K, held it at 3200 K for 4.5 ps, cooled it to 1400 K in 9 ps and then to 100 K, and relaxed it. r²SCAN at 500 eV (PAW, Γ point, dipole correction) then relaxed it for up to 12 steps, towards 0.12 eV/Å. Atoms tagged 0 stayed where the potentials put them, and those tagged 2 moved as one body. The undoped stacks' and crystalline oxides' values were calculated beforehand in the DFT code, with the same PAW files. A threshold shift is the vacuum step of a blank, which is the same stack with a layer of HfO₂, less this stack's.", "check_against_measurements": "This method missed its check: for six elements, differences between mean shifts were 0.32 V off, where 0.25 was allowed and predicting no change gives 0.44. That supports a large change's direction, and not its size. The other quantities are unchecked. Measured with Y alone, in other stacks: −0.14 V for 0.1 nm of its oxide, and −0.22 V for 0.7 nm (Zheng et al., IEEE Transactions on Electron Devices, 2022).", "limits": "There is no silicon channel, gate metal or fixed charge, and the layer was put at the interface by hand. The potentials have no explicit long-range electrostatics. PET-MAD's energies favour large dipoles more than r²SCAN's do, so it probably exaggerates differences between layers. The slab's free faces can set its gap. The melt's height is fixed by an assumed volume for each oxide, which the added thickness mostly repeats.", "note": "This is one small glass. Its step scatters from glass to glass by 0.6 to 1.2 V, depending on the layer, so only the mean of many is a prediction. A state's shares are as the DFT code divides it among the atoms, and another division would give other shares.", "zero_of_the_shifts": "The blank only adds HfO₂ to HfO₂, which should shift nothing, yet its vacuum step lies 0.26 ± 0.05 V from that of the stack with no layer, for an unknown cause. So the zero of these shifts is unsure by about that much, and those from the blank were mostly more negative than the measured ones.", "threshold_shift_of_all_cells_V": {"mean": -0.357, "standard_error": 0.072, "cells": 128, "mean_from_the_stack_with_no_layer": -0.092}, "r2SCAN": {"vacuum_step_hafnia_less_silica_eV": -0.734, "slab_gap_eV": 4.182, "highest_filled_state_shares": {"Si": 0.0, "O": 0.95, "Hf": 0.05, "La": 0.0, "Y": 0.0}, "lowest_empty_state_shares": {"Si": 0.01, "O": 0.39, "Hf": 0.54, "La": 0.01, "Y": 0.05}, "threshold_shift_V": -0.659, "largest_force_left_eV_per_angstrom": 0.113, "dopants": {"La": {"effective_coordination_number": 5.04, "oxygen_bond_angstrom": 2.404, "share_of_its_oxygens_on_Si": 0.4, "share_of_its_oxygens_on_Hf": 0.6}, "Y": {"effective_coordination_number": 5.24, "oxygen_bond_angstrom": 2.26, "share_of_its_oxygens_on_Si": 0.44, "share_of_its_oxygens_on_Hf": 0.7}}, "Si_O_Si_bridges": 42, "oxygens_on_one_Si": 12, "O_O_bonds": 0}, "structure_from_the_learned_potentials": {"cell_angstrom": [10.5, 10.5, 29.0], "elements": "Si O O O O O O O O O Si Si O Si O O O O O Si O O Si Si Si O O Si O O O O O Si Si Si Si O O O Si O Si O O Si O Si O O O O O O O Si Si O O Si O Si Si O O Si O O O O O Si Hf Hf O Hf Hf O O O Hf O Hf O O O O O O O O O O O Hf Hf O O O O O O O O O O O Hf O O O Hf O Hf Hf O Hf O O Hf O Hf Hf O O Hf O O Hf O O Hf Hf O Hf O O O Hf O Hf O O Hf La O La O O Y O O O Y Y O Y O Y O O O O Y", "tags": "01001000000011111010000110011010001111010101011010101011001001100001111011121212221222222221112211222112122112121211121212221112211121211112122111111111111111111111", "positions_angstrom": [[1.001, 0.464, 6.128], [1.502, 10.001, 12.396], [0.733, 9.462, 5.501], [10.414, 1.648, 5.786], [8.293, 3.211, 15.029], [9.079, 9.995, 8.465], [3.467, 5.588, 7.34], [7.79, 6.24, 5.14], [2.524, 7.428, 5.515], [0.857, 7.606, 7.453], [3.625, 1.691, 6.591], [9.263, 5.832, 5.722], [6.114, 1.32, 12.711], [5.721, 10.104, 16.561], [7.645, 4.259, 12.356], [10.054, 5.98, 12.488], [9.585, 9.038, 12.046], [1.061, 4.887, 7.689], [10.05, 1.677, 12.687], [0.24, 6.236, 8.082], [2.949, 3.075, 7.078], [9.174, 3.035, 7.819], [0.988, 7.881, 5.85], [0.561, 6.133, 11.24], [2.72, 3.865, 11.1], [4.939, 6.402, 5.192], [7.831, 2.153, 5.762], [0.211, 2.225, 11.318], [0.127, 6.275, 9.701], [4.55, 7.909, 7.272], [4.7, 1.031, 10.521], [6.599, 3.22, 7.819], [0.977, 0.293, 7.734], [2.572, 4.368, 7.952], [8.379, 3.892, 10.993], [0.044, 10.499, 9.024], [0.581, 9.018, 11.515], [7.277, 9.114, 10.326], [10.41, 6.859, 5.13], [5.381, 9.269, 11.921], [3.802, 6.824, 6.307], [7.824, 2.514, 10.211], [9.294, 2.764, 6.196], [8.078, 4.791, 9.64], [5.089, 1.95, 5.924], [5.712, 8.584, 10.46], [2.856, 4.068, 9.495], [7.906, 3.385, 8.796], [1.792, 2.56, 11.426], [3.947, 0.714, 7.825], [5.705, 9.675, 18.131], [9.305, 6.053, 7.347], [10.425, 1.277, 10.024], [6.349, 5.993, 7.302], [1.843, 5.17, 11.612], [4.948, 0.409, 12.044], [7.565, 9.588, 8.796], [6.233, 4.165, 5.365], [0.708, 9.341, 9.929], [6.339, 5.727, 5.695], [6.504, 0.295, 8.57], [4.924, 0.323, 9.047], [2.524, 9.941, 13.652], [2.498, 0.951, 5.68], [7.126, 8.416, 7.776], [6.422, 2.822, 6.232], [9.533, 4.225, 5.47], [1.301, 7.548, 11.688], [5.74, 7.139, 9.676], [4.117, 3.786, 11.831], [4.631, 9.289, 9.469], [5.906, 7.376, 8.007], [3.672, 4.187, 16.005], [4.42, 5.72, 18.565], [5.933, 1.286, 19.616], [8.839, 7.007, 23.441], [5.315, 8.574, 19.728], [1.835, 8.261, 21.857], [3.615, 9.62, 20.226], [1.838, 0.286, 22.052], [3.588, 9.673, 22.341], [5.337, 8.261, 21.859], [6.855, 6.727, 16.443], [0.091, 5.857, 23.865], [3.587, 3.05, 23.812], [8.838, 5.534, 22.055], [0.088, 8.297, 23.814], [5.336, 3.01, 21.856], [7.084, 3.049, 23.811], [7.087, 8.299, 23.816], [3.589, 0.61, 23.865], [5.107, 3.765, 17.862], [3.633, 4.346, 20.087], [0.546, 7.414, 18.566], [3.588, 4.422, 22.341], [0.088, 9.672, 22.343], [0.028, 4.261, 17.804], [0.24, 5.056, 15.114], [0.088, 3.049, 23.81], [7.087, 0.61, 23.87], [1.838, 3.012, 21.856], [3.494, 7.287, 19.324], [0.029, 4.212, 20.237], [3.588, 5.859, 23.868], [8.81, 6.302, 19.029], [8.837, 8.261, 21.859], [5.34, 0.286, 22.051], [0.077, 6.102, 16.938], [4.179, 10.458, 16.21], [5.337, 5.536, 22.052], [6.062, 8.671, 15.839], [7.087, 9.672, 22.345], [6.022, 6.964, 18.67], [1.839, 7.006, 23.439], [1.902, 8.62, 19.574], [8.933, 6.954, 16.078], [5.397, 3.045, 19.784], [8.837, 0.285, 22.056], [4.591, 6.259, 16.602], [5.338, 1.757, 23.439], [2.177, 9.448, 17.723], [8.838, 1.757, 23.441], [5.337, 7.007, 23.441], [7.086, 5.86, 23.865], [2.433, 2.631, 15.899], [1.72, 3.814, 19.185], [2.993, 8.401, 13.984], [0.088, 0.61, 23.866], [1.839, 1.759, 23.439], [0.128, 9.411, 20.226], [2.575, 4.996, 17.713], [2.439, 0.946, 17.058], [7.086, 4.423, 22.34], [0.452, 0.96, 17.01], [0.089, 4.422, 22.34], [3.238, 5.127, 14.395], [7.521, 4.908, 17.243], [7.252, 9.226, 20.196], [8.787, 4.329, 19.1], [1.84, 5.537, 22.049], [9.11, 8.147, 19.635], [3.584, 8.3, 23.811], [8.837, 3.011, 21.857], [6.99, 3.097, 16.522], [8.314, 0.066, 13.031], [1.322, 7.406, 15.895], [0.031, 2.226, 15.128], [5.329, 3.262, 15.283], [8.875, 9.257, 18.005], [7.633, 0.481, 18.665], [9.334, 0.069, 14.954], [3.731, 0.405, 13.108], [6.73, 5.857, 14.731], [1.646, 6.376, 13.872], [8.74, 5.3, 14.143], [8.153, 2.564, 18.164], [10.427, 9.411, 16.404], [1.801, 10.468, 15.016], [5.696, 3.52, 13.157], [6.735, 0.877, 16.531], [2.449, 2.078, 18.712], [9.994, 3.691, 11.078], [6.971, 4.217, 20.153], [3.419, 8.238, 16.131]]}, "structure_after_r2SCAN": {"cell_angstrom": [10.5, 10.5, 29.0], "elements": "Si O O O O O O O O O Si Si O Si O O O O O Si O O Si Si Si O O Si O O O O O Si Si Si Si O O O Si O Si O O Si O Si O O O O O O O Si Si O O Si O Si Si O O Si O O O O O Si Hf Hf O Hf Hf O O O Hf O Hf O O O O O O O O O O O Hf Hf O O O O O O O O O O O Hf O O O Hf O Hf Hf O Hf O O Hf O Hf Hf O O Hf O O Hf O O Hf Hf O Hf O O O Hf O Hf O O Hf La O La O O Y O O O Y Y O Y O Y O O O O Y", "tags": "01001000000011111010000110011010001111010101011010101011001001100001111011121212221222222221112211222112122112121211121212221112211121211112122111111111111111111111", "positions_angstrom": [[1.001, 0.464, 6.128], [1.637, 9.955, 12.313], [0.733, 9.462, 5.501], [10.414, 1.648, 5.786], [8.356, 3.017, 14.836], [9.079, 9.995, 8.465], [3.467, 5.588, 7.34], [7.79, 6.24, 5.14], [2.524, 7.428, 5.515], [0.857, 7.606, 7.453], [3.625, 1.691, 6.591], [9.263, 5.832, 5.722], [6.2, 1.264, 12.653], [5.872, 9.879, 16.356], [7.742, 4.233, 12.295], [10.124, 5.93, 12.453], [9.675, 9.045, 12.063], [1.061, 4.887, 7.689], [10.199, 1.693, 12.716], [0.24, 6.236, 8.082], [2.949, 3.075, 7.078], [9.174, 3.035, 7.819], [0.988, 7.881, 5.85], [0.624, 6.103, 11.211], [2.798, 3.836, 11.068], [4.939, 6.402, 5.192], [7.831, 2.153, 5.762], [0.311, 2.19, 11.316], [0.139, 6.264, 9.694], [4.55, 7.909, 7.272], [4.7, 0.989, 10.525], [6.599, 3.22, 7.819], [0.977, 0.293, 7.734], [2.572, 4.368, 7.952], [8.48, 3.868, 10.947], [0.055, 10.466, 9.025], [0.652, 8.987, 11.486], [7.284, 9.096, 10.317], [10.41, 6.859, 5.13], [5.373, 9.213, 11.905], [3.802, 6.824, 6.307], [7.865, 2.502, 10.192], [9.294, 2.764, 6.196], [8.13, 4.785, 9.622], [5.089, 1.95, 5.924], [5.721, 8.557, 10.45], [2.912, 4.063, 9.472], [7.906, 3.385, 8.796], [1.894, 2.516, 11.368], [3.947, 0.714, 7.825], [5.92, 9.433, 17.919], [9.305, 6.053, 7.347], [10.464, 1.222, 10.051], [6.349, 5.993, 7.302], [1.905, 5.132, 11.581], [5.006, 0.363, 12.034], [7.565, 9.588, 8.796], [6.233, 4.165, 5.365], [0.726, 9.286, 9.89], [6.339, 5.727, 5.695], [6.504, 0.295, 8.57], [4.924, 0.307, 9.044], [2.619, 9.862, 13.601], [2.498, 0.951, 5.68], [7.126, 8.416, 7.776], [6.422, 2.822, 6.232], [9.533, 4.225, 5.47], [1.36, 7.511, 11.652], [5.745, 7.114, 9.67], [4.205, 3.774, 11.774], [4.655, 9.265, 9.442], [5.906, 7.376, 8.007], [3.806, 4.025, 15.906], [4.665, 5.508, 18.464], [6.22, 1.049, 19.405], [9.076, 6.781, 23.244], [5.557, 8.374, 19.544], [2.072, 8.035, 21.659], [3.86, 9.422, 20.041], [2.075, 0.06, 21.854], [3.825, 9.447, 22.143], [5.575, 8.035, 21.661], [7.003, 6.536, 16.306], [0.328, 5.631, 23.667], [3.825, 2.824, 23.614], [9.075, 5.308, 21.858], [0.325, 8.071, 23.616], [5.573, 2.784, 21.658], [7.321, 2.823, 23.614], [7.324, 8.073, 23.619], [3.826, 0.384, 23.668], [5.325, 3.557, 17.71], [3.862, 4.133, 19.941], [0.815, 7.138, 18.518], [3.825, 4.196, 22.143], [0.325, 9.446, 22.146], [0.242, 3.99, 17.592], [0.35, 4.879, 15.027], [0.326, 2.822, 23.612], [7.324, 0.384, 23.672], [2.075, 2.786, 21.658], [3.747, 7.104, 19.145], [0.235, 3.988, 20.036], [3.826, 5.633, 23.67], [9.13, 6.05, 18.674], [9.074, 8.035, 21.661], [5.577, 0.059, 21.854], [0.158, 5.923, 16.877], [4.319, 10.206, 16.049], [5.574, 5.31, 21.854], [6.23, 8.457, 15.635], [7.324, 9.446, 22.148], [6.286, 6.729, 18.534], [2.076, 6.78, 23.241], [2.136, 8.413, 19.43], [9.044, 6.772, 15.893], [5.603, 2.776, 19.606], [9.074, 0.059, 21.858], [4.783, 6.062, 16.512], [5.576, 1.531, 23.241], [2.362, 9.232, 17.575], [9.075, 1.531, 23.243], [5.574, 6.781, 23.244], [7.323, 5.634, 23.668], [2.572, 2.47, 15.83], [1.958, 3.572, 19.05], [3.049, 8.308, 13.923], [0.326, 0.383, 23.668], [2.076, 1.532, 23.241], [0.341, 9.203, 20.034], [2.796, 4.794, 17.632], [2.633, 0.746, 16.942], [7.324, 4.196, 22.143], [0.659, 0.784, 17.051], [0.326, 4.196, 22.142], [3.339, 5.06, 14.365], [7.729, 4.675, 17.057], [7.497, 9.008, 19.996], [8.99, 4.056, 18.876], [2.078, 5.31, 21.851], [9.37, 7.892, 19.464], [3.821, 8.074, 23.613], [9.074, 2.785, 21.659], [7.099, 2.887, 16.351], [8.438, 0.125, 13.074], [1.403, 7.247, 15.826], [0.147, 2.196, 15.258], [5.423, 3.092, 15.148], [9.11, 8.97, 17.841], [7.876, 0.225, 18.404], [9.458, 0.027, 14.991], [3.82, 0.365, 13.127], [6.803, 5.642, 14.617], [1.715, 6.262, 13.812], [8.852, 5.15, 14.078], [8.401, 2.316, 17.902], [10.635, 9.278, 16.255], [1.874, 10.385, 14.949], [5.81, 3.513, 13.079], [6.85, 0.677, 16.318], [2.806, 1.87, 18.595], [10.084, 3.645, 11.02], [7.187, 3.974, 19.943], [3.561, 7.985, 16.034]]}, "run_times": ["melt and quench of 2 cells with the learned potential PET-MAD, 64 runs (164 atoms): 2,254 to 5,238 s each on 4 vCPUs (AMD EPYC, Intel Xeon).", "r²SCAN relaxation, 128 runs (164 atoms): 128 to 759 s each on 16 vCPUs (AMD EPYC, Intel Xeon).", "HSE06 single point, 4 runs (164 atoms): 476 to 512 s each on 16 vCPUs (AMD EPYC)."]}